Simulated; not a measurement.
{"formula": "La4N2Se2S", "space_group": "C2/m", "property": "effective masses", "method": {"name": "r²SCAN without spin–orbit coupling or phonons, as the bare bands' conductivity masses, averaged over each edge's carriers at 300 K", "program": "The DFT code and BoltzTraP2 26.3.1", "known_error": "In our tests against HSE06 with spin–orbit coupling, r²SCAN's mean masses were 8% off for the electrons of 12 semiconductors and 13% off for the holes of nine, which were mostly too light."}, "notes": ["A carrier's mass is the harmonic mean over directions.", "The distance to the next band is the least at one k-point, among the states within 0.1 eV of the edge.", "The remaining notes are on the crystal's structure and ground state.", "The gap in r²SCAN is typically 20 to 30% too narrow, by our tests."], "structure": {"cell": {"a": 15.572, "b": 4.08, "c": 7.435, "beta": 109.98}, "sites": [["La", "4i", 0.2131, 0, 0.1705], ["La", "4i", 0.4632, 0, 0.2432], ["N", "4i", 0.3277, 0, 0.0183], ["Se", "4i", 0.1275, 0, 0.5377], ["S", "2a", 0, 0, 0]], "relaxed_in": "r²SCAN", "starting_structure": "a calculated one from the Alexandria database"}, "values": {"electron_mass_mₑ": 0.98, "electron_masses_by_direction_mₑ": {"along b": 0.45, "at 3° from c": 1.3, "at 3° from the normal to the bc plane": 14}, "electron_density_of_states_mass_mₑ": 1.9, "effective_density_of_conduction_states_at_300_K_per_cm3": 6.5e+19, "conduction_bottom_at": "Γ", "distance_to_the_next_conduction_band_eV": 1.11, "hole_mass_mₑ": 0.79, "hole_masses_by_direction_mₑ": {"at 2° from the normal to the bc plane": 0.4, "at 2° from c": 1.1, "along b": 2.4}, "hole_density_of_states_mass_mₑ": 0.95, "effective_density_of_valence_states_at_300_K_per_cm3": 2.3e+19, "valence_top_at": "Γ", "distance_to_the_next_valence_band_eV": 0.52}, "ground_state": {"method": "r²SCAN", "program": "dft", "energy_above_hull_meV_per_atom": 21, "magnetic_order": "none"}, "run_times": {"this_property": ["r²SCAN single point with band energies (9 atoms, 48 k-points, bands at 72 k-points): 18 s on 4 vCPUs (AMD EPYC).", "r²SCAN single point with band energies, 4 runs (9 atoms, 48 k-points): from 11 s (bands at 259 k-points) to 18 s (bands at 320 k-points) on 16 vCPUs (AMD EPYC), summing to 57 s.", "BoltzTraP2, band interpolation and Boltzmann transport (9 atoms, 3 bands, 556 irreducible k-points): 6 s on 4 vCPUs (AMD EPYC).", "Together these used 17 vCPU-minutes."]}}